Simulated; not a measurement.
{"formula": "TiNi12Sn3", "space_group": "P4/mmm", "property": "orbital make-up of the electronic states", "method": {"name": "r²SCAN, with Löwdin's projections of the states", "program": "our DFT code", "known_error": "In our tests on 61 crystals, our DFT code and VASP agreed within 0.05 eV on a centre and 1 point on a share nine times in ten, but another choice of orbitals often changes a share by 10 to 60% of itself, and typically moves a centre by 0.1 eV, or by 0.3 for an early metal's d and 0.7 for a metal's p."}, "notes": ["Our DFT code projects the states on free atoms' orbitals, made orthogonal by Löwdin's method, and our own script averages over energy, so counts and shares are approximate.", "A shell's centre is the mean energy of the middle 80% of its filled states, over all its element's atoms, and its marks are the means around their 10% and 90% points. Its count includes its share of the bonds, so a formally empty shell has one too.", "Energies are from the Fermi level, and states are counted down to −12 eV, or −17 for Ti 3d, Sn 5s and Sn 5p. A shell may have gaps between its marks, so its centre is a mean and needn't be a level. Weight in a distant band can pull a mark far out, and the centre too.", "Densities of states are of both spins, and are converged to about 5%, except beside narrow peaks and in dips. Those at the Fermi level are averaged over about 0.1 eV, so beside a steep edge they take in its tail.", "The rest of the states lies in shells that aren't named, such as most elements' outer s, or in no orbital, as between the atoms. Most metals' empty p shells aren't projected on, so their neighbours' counts and shares take in part of that weight.", "These states are calculated without spin–orbit coupling, which would split Sn 5p."], "values": {"filled_shells": {"Ti 3d": {"electrons_per_atom": 2.9, "centre_eV": -2.63, "lower_mark_eV": -4.4, "upper_mark_eV": -0.9}, "Ni 3d": {"electrons_per_atom": 8.9, "centre_eV": -1.83, "lower_mark_eV": -3.5, "upper_mark_eV": -0.6}, "Sn 5s": {"electrons_per_atom": 1.5, "centre_eV": -8.57, "lower_mark_eV": -10.7, "upper_mark_eV": -3.0}, "Sn 5p": {"electrons_per_atom": 3.0, "centre_eV": -4.58, "lower_mark_eV": -7.2, "upper_mark_eV": -2.0}}, "states_at_the_fermi_level_per_eV_per_atom": 0.45, "mean_states_per_eV_per_atom_in_ranges_from_the_fermi_level": {"−1.5 to 0 eV": 2.11, "−0.3 to 0 eV": 1.14, "0 to 0.3 eV": 0.21, "0 to 1.5 eV": 0.5}, "shares_at_the_fermi_level_percent": {"Ni 3d": 86, "Sn 5p": 5, "Ti 3d": 2, "Sn 5s": 1, "the rest": 5}, "states_at_the_fermi_level_per_eV_per_atom_of_its_element": {"Ti 3d": 0.14, "Ni 3d": 0.51, "Sn 5s": 0.026, "Sn 5p": 0.12}}, "structure": {"cell": {"a": 3.667, "c": 14.571}, "sites": [["Ti", "1a", 0, 0, 0], ["Ni", "1c", 0.5, 0.5, 0], ["Ni", "1d", 0.5, 0.5, 0.5], ["Ni", "2h", 0.5, 0.5, 0.2463], ["Ni", "4i", 0, 0.5, 0.1175], ["Ni", "4i", 0, 0.5, 0.3726], ["Sn", "1b", 0, 0, 0.5], ["Sn", "2g", 0, 0, 0.2455]], "relaxed_in": "r²SCAN", "starting_structure": "a calculated one from the Alexandria database"}, "ground_state": {"method": "r²SCAN", "program": "our DFT code", "energy_above_hull_meV_per_atom": 4, "magnetic_order": "none"}, "notes_on_the_results": {"notes": ["Within 1.5 eV of the Fermi level the density of states, per eV and atom and averaged over about 0.1 eV, is highest (3.81) at −1.15 eV. It stays above half of that from −1.58 to −0.68 eV, which reaches beyond those 1.5 eV. Within 1.5 eV of the Fermi level it is lowest (0.19) at +0.20 eV."]}, "run_times": {"this_property": ["Our DFT code, r²SCAN single point with density of states (16 atoms, 300 k-points, 1,620-point k-mesh for the density of states): 63 s on 16 vCPUs (Intel Xeon)."]}}